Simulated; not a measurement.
{"formula": "FeCo6Ga5", "space_group": "Cmmm", "property": "Raman spectrum", "method": {"name": "harmonic modes at Γ, from force constants by displacements in r²SCAN", "program": "The DFT code, with our own scripts for the modes and their symmetries", "known_error": "In our tests on 8 metals, half of 23 measured Raman lines were met within 2.1%, but three were 13 to 15% off."}, "notes": ["The lines' areas aren't calculated.", "Scattering by magnons is left out.", "The k-points can move a metal's low modes far: in our tests a denser mesh raised one by half in one metal, and made a large imaginary one real in another.", "The remaining notes are on the crystal's structure and ground state.", "r²SCAN puts the magnetic metals Cr, Fe and Co too low in energy beside many of their compounds, so one that has been made can seem unstable, most of all where that element is among its competing phases.", "r²SCAN can give a metal moments that are too large, or that the real one lacks, and can choose the wrong order."], "caution": "Some of these results are doubtful; see the notes after them.", "values": {"lines_allowed_by_symmetry": 15, "strongest_line_cm-1": null, "strongest_line_percent_of_area": null, "strongest_line_efficiency_1e-9_per_cm_per_sr": null, "total_efficiency_1e-9_per_cm_per_sr": null, "lines": [{"frequency_cm-1": 105, "symmetry": "B1g", "kinetic_energy_and_motion": "Ga 55%, Co 45%"}, {"frequency_cm-1": 150, "symmetry": "B3g", "kinetic_energy_and_motion": "Ga 65%, Co 35%"}, {"frequency_cm-1": 166, "symmetry": "Ag", "kinetic_energy_and_motion": "Ga 70%, Co 30%"}, {"frequency_cm-1": 174, "symmetry": "Ag", "kinetic_energy_and_motion": "Ga 53%, Co 47%"}, {"frequency_cm-1": 179, "symmetry": "B3g", "kinetic_energy_and_motion": "Ga 51%, Co 49%"}, {"frequency_cm-1": 184, "symmetry": "B2g", "kinetic_energy_and_motion": "Co 100%"}, {"frequency_cm-1": 187, "symmetry": "B3g", "kinetic_energy_and_motion": "Co 82%, Ga 18%"}, {"frequency_cm-1": 202, "symmetry": "B3g", "kinetic_energy_and_motion": "Co 83%, Ga 17%"}, {"frequency_cm-1": 205, "symmetry": "B1g", "kinetic_energy_and_motion": "Ga 100%"}, {"frequency_cm-1": 213, "symmetry": "B2g", "kinetic_energy_and_motion": "Co 100%"}, {"frequency_cm-1": 243, "symmetry": "Ag", "kinetic_energy_and_motion": "Co 78%, Ga 22%"}, {"frequency_cm-1": 253, "symmetry": "Ag", "kinetic_energy_and_motion": "Co 74%, Ga 26%"}, {"frequency_cm-1": 268, "symmetry": "Ag", "kinetic_energy_and_motion": "Co 71%, Ga 29%"}, {"frequency_cm-1": 268, "symmetry": "B3g", "kinetic_energy_and_motion": "Co 50%, Ga 50%"}, {"frequency_cm-1": 280, "symmetry": "B1g", "kinetic_energy_and_motion": "Co 55%, Ga 45%"}], "optical_modes_by_where_symmetry_allows_them": {"Raman": "5Ag + 3B1g + 2B2g + 5B3g", "infrared": "6B1u + 6B2u + 5B3u", "neither Raman nor infrared": "Au"}}, "structure": {"cell": {"a": 4.075, "b": 12.253, "c": 5.594}, "sites": [["Fe", "2a", 0, 0, 0], ["Co", "4l", 0, 0.5, 0.2505], ["Co", "8n", 0, 0.1659, 0.2497], ["Ga", "2d", 0, 0, 0.5], ["Ga", "4i", 0, 0.3359, 0], ["Ga", "4j", 0, 0.3322, 0.5]], "relaxed_in": "r²SCAN", "starting_structure": "a calculated one from the Alexandria database"}, "ground_state": {"method": "r²SCAN", "program": "dft", "energy_above_hull_meV_per_atom": 20, "magnetic_order": "antiferromagnetic"}, "notes_on_the_results": {"notes": ["In r²SCAN the crystal has no gap, so any laser would be in resonance.", "A separate calculation of its harmonic spectrum, by frozen waves, found no imaginary mode at its own wavevectors."]}, "run_times": {"this_property": ["r²SCAN finite-difference Γ-point phonons with their ground state (24 atoms, 288 k-points, spin-polarised): 59 min on 16 vCPUs (AMD EPYC)."]}}